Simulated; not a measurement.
{"formula": "Ba8RhAu2Ga", "space_group": "Cmmm", "property": "orbital make-up of the electronic states", "method": {"name": "r²SCAN, with Löwdin's projections of the states", "program": "our DFT code", "known_error": "In our tests on 61 crystals, our DFT code and VASP agreed within 0.05 eV on a centre and 1 point on a share nine times in ten, but another choice of orbitals often changes a share by 10 to 60% of itself, and typically moves a centre by 0.1 eV, or by 0.3 for an early metal's d and 0.7 for a metal's p."}, "notes": ["Our DFT code projects the states on free atoms' orbitals, made orthogonal by Löwdin's method, and our own script averages over energy, so counts and shares are approximate.", "A shell's centre is the mean energy of the middle 80% of its filled states, over all its element's atoms, and its marks are the means around their 10% and 90% points. Its count includes its share of the bonds, so a formally empty shell has one too.", "Energies are from the Fermi level, and states are counted down to −12 eV, or −17 for Ba 5p, Ga 4s and Ga 4p. A shell may have gaps between its marks, so its centre is a mean and needn't be a level. Weight in a distant band can pull a mark far out, and the centre too.", "Densities of states are of both spins, and are converged to about 5%, except beside narrow peaks and in dips. Those at the Fermi level are averaged over about 0.1 eV, so beside a steep edge they take in its tail.", "The rest of the states lies in shells that aren't named, such as most elements' outer s, or in no orbital, as between the atoms. Most metals' empty p shells aren't projected on, so their neighbours' counts and shares take in part of that weight.", "The empty d shell of Ba is projected on for the shares, and not for the counts.", "The d shell of Ba is wide enough to take in part of the neighbours' states, so its weight at the Fermi level can be too high.", "These states are calculated without spin–orbit coupling, which would split Au 5d and Ba 5p."], "values": {"filled_shells": {"Ba 5p": {"electrons_per_atom": 6.0, "centre_eV": -14.41, "lower_mark_eV": -14.7, "upper_mark_eV": -14.1}, "Rh 4d": {"electrons_per_atom": 9.1, "centre_eV": -1.89, "lower_mark_eV": -2.0, "upper_mark_eV": -1.7}, "Au 5d": {"electrons_per_atom": 9.9, "centre_eV": -4.86, "lower_mark_eV": -4.9, "upper_mark_eV": -4.8}, "Ga 4s": {"electrons_per_atom": 1.8, "centre_eV": -5.59, "lower_mark_eV": -5.7, "upper_mark_eV": -3.6}, "Ga 4p": {"electrons_per_atom": 3.2, "centre_eV": -0.8, "lower_mark_eV": -3.4, "upper_mark_eV": -0.2}}, "states_at_the_fermi_level_per_eV_per_atom": 0.82, "mean_states_per_eV_per_atom_in_ranges_from_the_fermi_level": {"−1.5 to 0 eV": 0.67, "−0.3 to 0 eV": 0.63, "0 to 0.3 eV": 0.97, "0 to 1.5 eV": 1.37}, "shares_at_the_fermi_level_percent": {"Ba 5d": 60, "Ga 4p": 13, "Rh 4d": 1, "Ga 4s": 1, "the rest": 25}, "states_at_the_fermi_level_per_eV_per_atom_of_its_element": {"Ba 5d": 0.73, "Rh 4d": 0.1, "Au 5d": 0.017, "Ga 4s": 0.071, "Ga 4p": 1.31}}, "structure": {"cell": {"a": 10.741, "b": 10.954, "c": 9.796}, "sites": [["Ba", "4i", 0, 0.2873, 0], ["Ba", "4j", 0, 0.302, 0.5], ["Ba", "8o", 0.1924, 0, 0.2276], ["Rh", "2a", 0, 0, 0], ["Au", "4l", 0, 0.5, 0.2465], ["Ga", "2d", 0, 0, 0.5]], "relaxed_in": "r²SCAN", "starting_structure": "a calculated one from the Alexandria database"}, "ground_state": {"method": "r²SCAN", "program": "our DFT code", "energy_above_hull_meV_per_atom": 60, "magnetic_order": "none"}, "notes_on_the_results": {"notes": ["Within 1.5 eV of the Fermi level the density of states, per eV and atom and averaged over about 0.1 eV, is highest (1.94) at +0.75 eV. Within 1.5 eV of the Fermi level it is lowest (0.033) at −1.45 eV.", "The remaining notes are on the crystal's structure and ground state.", "The crystal's relaxation began in space group P2/m with 12 atoms in the primitive cell, and ended within 0.03 Å of the higher symmetry of space group Cmmm."]}, "run_times": {"this_property": ["Our DFT code, r²SCAN single point with density of states, 2 runs (12 atoms, 100 k-points, 567-point k-mesh for the density of states): 77 to 81 s each on 16 vCPUs (AMD EPYC).", "Of these, the runs added for the analysis of the shells (methods run: r²SCAN) used 21 vCPU-minutes.", "Of these, the runs added for the analysis of the Fermi level (methods run: r²SCAN) used 22 vCPU-minutes.", "A calculation may also rest on runs that weren't added for it."]}}